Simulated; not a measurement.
{"formula": "Y3MgAgAu2Ga2", "space_group": "Amm2", "property": "surface energy and work function", "of": {"face": "(0 1 0)", "terminations": ["Ga, with Au at 0.45 Å beneath it as cut", "YMgAg, with Ga at 1.69 Å beneath it as cut"]}, "method": {"name": "r²SCAN on a slab", "program": "dft", "known_error": "In our r²SCAN tests, work functions were 0.2 eV too low on average and up to 0.7 (37 faces of 16 crystals), and five elements' mean surface energies within 21% of measurement; compounds' are untested."}, "notes": ["The surface stress is rough: in our test on one face of a metal, it went from 0.8 to 1.9 N/m with the mesh and the thickness.", "The cut breaks 6.8 Ag–Ga (2.72 Å), 6.8 Y–Au (2.99 Å), 6.8 Y–Ga (3.35 Å), 6.8 Y–Mg (3.39 Å), 3.4 Mg–Au (2.86 Å), 3.4 Mg–Ga (3.24 Å) and 3.4 Y–Ag (3.18 Å) bonds per nm², for the two new faces together.", "The slab's two sides differ, so its energy and stress are their means, and any pair of numbers is in the order of the terminations.", "The slab is bare and stoichiometric. A learned potential (PET-OMat) chose its cut and starting positions, from which r²SCAN relaxed it, with its middle held. A reconstruction may have been missed, and no other thickness was tried.", "The values leave out spin–orbit coupling."], "structure": {"cell": {"a": 3.908, "b": 13.086, "c": 7.526}, "sites": [["Y", "2a", 0, 0, 0], ["Y", "4d", 0, 0.2099, 0.392], ["Mg", "2b", 0.5, 0, 0.3504], ["Ag", "2a", 0, 0, 0.6046], ["Au", "4e", 0.5, 0.1639, 0.0986], ["Ga", "4e", 0.5, 0.1293, 0.7177]], "relaxed_in": "r²SCAN", "starting_structure": "a calculated one from the Open Quantum Materials Database", "slab": {"atoms": 18, "thickness_A": 13.1, "surface_cell": {"a": 3.91, "b": 7.53, "gamma": 90.0}}}, "values": {"mean_surface_energy_J_per_m2": 1.36, "work_function_eV": [4.43, 3.58], "mean_tensile_surface_stress_averaged_over_directions_N_per_m": 1.0, "outer_atoms_move_out_from_slab_middle_A": [{"Ga": -0.1}, {"Y": -0.21, "Mg": 0.19, "Ag": -0.11}]}, "ground_state": {"method": "r²SCAN", "program": "dft", "energy_above_hull_meV_per_atom": 41, "magnetic_order": "none"}, "notes_on_the_results": {"notes": ["Another cut of this face gives 1.27 J/m²."]}, "run_times": {"this_property": ["The learned potential PET-OMat, first guess at the structure, which DFT may not use (9 atoms): 12 s on 4 vCPUs (AMD EPYC).", "The learned potential PET-OMat, screening and relaxations of candidate slabs, 3 runs (at most 112 atoms): from 50 s (1 face) to 2.7 min (12 faces) on 16 vCPUs, summing to 4.4 min.", "r²SCAN relaxation in a fixed cell, 5 runs (cell with vacuum): from 32 s (18 atoms, 50 k-points, 5 steps) to 2.9 min (36 atoms, 25 k-points, 5 steps) on 16 vCPUs (Intel Xeon), summing to 7.1 min.", "r²SCAN single point, 9 runs: from 44 s (9 atoms, 1,120 k-points) to 2.5 min (18 atoms, 560 k-points) on 16 vCPUs (Intel Xeon), summing to 11 min.", "Together these used 6.1 vCPU-hours.", "These runs were for 5 cuts of its faces together."]}}